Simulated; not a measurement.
{"formula": "Sc3ZrCu8", "space_group": "P3m1", "property": "relaxed structure and formation energy", "method": {"name": "r²SCAN", "program": "dft", "known_error": "On alloys and other crystals with few anions or none in our tests, it missed measured formation enthalpies by 0.05 eV per atom and volumes by 1.5% on average. Its competing phases and elements may have used any of our builds. Put on one zero, their energies agreed within 0.13 meV per atom in nine of ten, but about one magnetic run in fifty ended in another state."}, "notes": ["A learned potential took the relaxation's first steps, and DFT finished it. No distortion of lower symmetry was looked for, except any that an order of spins or orbitals brings, so the crystal may be unstable against one.", "The hull is built from a list of measured and predicted phases of these elements, in the same method. Most of those were relaxed by a learned potential and then loosely by DFT, which in a few left the potential's cell as it was.", "In our tests the cohesive energies of 22 transition metals missed by 0.4 eV per atom on average, and a compound carries its elements' errors in proportion.", "The states at the Fermi level are averaged over about 0.1 eV.", "A label such as Sc1 counts that element's sites, in the structure's order.", "The formation energy is relative to hcp Sc (ferromagnetic in r²SCAN, unlike the real metal; the moments lower that metal by about 40 meV per Sc atom), ω-Zr (lower in r²SCAN than its usual form) and fcc Cu.", "Our list of phases has no other structure of this formula, so none was compared."], "values": {"formation_energy_eV_per_atom": -0.199, "energy_above_hull_meV_per_atom": 30, "cohesive_energy_eV_per_atom": 4.28, "band_gap_eV": 0.0, "states_at_fermi_level_per_eV_per_atom": 0.73, "unenhanced_sommerfeld_coefficient_mJ_per_K2_per_mol_of_atoms": 1.71, "density_g_per_cm3": 6.89, "volume_Å3_per_atom": 14.74, "magnetic_order": "none", "dimensions_of_bonding": 3, "is_polar": true, "nearest_neighbours_Å": {"Cu–Cu": 2.49, "Sc–Cu": 2.84, "Zr–Cu": 2.89}, "neighbours": {"Sc1": "12 Cu (3 at 2.89, 3 at 2.93 and 6 at 2.95 Å), 3 Zr at 3.05 Å and 1 Sc at 3.17 Å", "Sc2": "12 Cu (3 at 2.84, 3 at 2.92 and 6 at 2.98 Å) and 4 Sc (3 at 3.01 and 1 at 3.17 Å)", "Sc3": "12 Cu (3 at 2.85, 3 at 2.92 and 6 at 2.98 Å), 3 Sc at 3.01 Å and 1 Zr at 3.17 Å", "Zr": "12 Cu (3 at 2.89, 3 at 2.93 and 6 at 2.95 Å) and 4 Sc (3 at 3.05 and 1 at 3.17 Å)", "Cu1": "6 Cu at 2.50 Å and 6 Sc at 2.92 Å [icosahedron]", "Cu2": "6 Cu at 2.50 Å, 3 Zr at 2.93 Å and 3 Sc at 2.93 Å [icosahedron]", "Cu3": "6 Cu (2 at 2.49, 2 at 2.50 and 2 at 2.52 Å), 5 Sc (1 at 2.85, 2 at 2.95 and 2 at 2.98 Å) and 1 Zr at 2.89 Å [icosahedron]", "Cu4": "6 Cu (2 at 2.49, 2 at 2.50 and 2 at 2.52 Å), 4 Sc (1 at 2.84, 1 at 2.89 and 2 at 2.98 Å) and 2 Zr at 2.95 Å [icosahedron]"}, "lowest_mixture_of_other_formulas": [{"formula": "ScCu2", "space_group": "I4/mmm", "share_of_atoms": 0.75, "formation_energy_eV_per_atom": -0.245, "structure_is_from": "the Materials Project"}, {"formula": "Zr3Cu8", "space_group": "Pnma", "share_of_atoms": 0.141, "formation_energy_eV_per_atom": -0.181, "structure_is_from": "the Materials Project"}, {"formula": "Zr7Cu10", "space_group": "Cmce", "share_of_atoms": 0.109, "formation_energy_eV_per_atom": -0.183, "structure_is_from": "the Materials Project"}], "energy_above_that_mixture_meV_per_atom": 30}, "structure": {"cell": {"a": 5.012, "c": 8.132}, "sites": [["Sc", "1a", 0, 0, 0], ["Sc", "1a", 0, 0, 0.3892], ["Sc", "1b", "1/3", "2/3", 0.4928], ["Zr", "1b", "1/3", "2/3", 0.8827], ["Cu", "1c", "2/3", "1/3", 0.441], ["Cu", "1c", "2/3", "1/3", 0.9408], ["Cu", "3d", 0.499, 0.501, 0.1905], ["Cu", "3d", 0.8346, 0.1654, 0.6911]], "relaxed_in": "r²SCAN", "before_relaxation": {"source": "a calculated one from the Alexandria database", "space_group": "P3m1", "cell": {"a": 5.072, "c": 8.184}, "sites": [["Sc", "1a", 0, 0, 0], ["Sc", "1a", 0, 0, 0.3893], ["Sc", "1b", "1/3", "2/3", 0.4953], ["Zr", "1b", "1/3", "2/3", 0.8855], ["Cu", "1c", "2/3", "1/3", 0.4424], ["Cu", "1c", "2/3", "1/3", 0.9424], ["Cu", "3d", 0.4985, 0.5015, 0.1921], ["Cu", "3d", 0.835, 0.165, 0.6924]]}}, "notes_on_the_results": {"notes": ["No lower state came from starting with parallel or opposed spins."]}, "run_times": {"relaxation_and_ground_state": ["The learned potential PET-MAD, first guess at the structure, which DFT may not use (12 atoms): 13 s on 4 vCPUs (AMD EPYC).", "r²SCAN single point, 7 runs (12 atoms): from 11 s (288 k-points, light settings) to 31 s (600 k-points) on 4 vCPUs (AMD EPYC), summing to 2.4 min.", "r²SCAN single point, 3 runs (24 atoms, spin-polarised, light settings): from 16 s to 48 s (both of those: 144 k-points) on 16 vCPUs (AMD EPYC), summing to 97 s.", "r²SCAN relaxation (12 atoms, 288 k-points, 5 steps): 11 s on 16 vCPUs (AMD EPYC).", "r²SCAN single point with band energies (12 atoms, 288 k-points, bands at 173 k-points): 20 s on 16 vCPUs (AMD EPYC).", "Together these used 45 vCPU-minutes."]}}